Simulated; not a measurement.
{"formula": "CsOs2O6", "space_group": "Fd-3m", "property": "sound speeds, the Debye temperature, and rough estimates of the thermal conductivity", "method": {"name": "Christoffel's equation for sound, starting from the crystal as relaxed in r²SCAN", "program": "dft", "run_in": "r²SCAN", "by_quantity": ["Debye temperature, longitudinal speed of sound, transverse speed of sound: r²SCAN, from the elastic constants"], "in_general": "The elastic constants, from strained cells in the ground state's own method, give the speeds and the Debye temperature. Cahill's model gives the conductivity of a glass, and Slack's formula a rough one for the crystal, with no scattering calculated and the anharmonicity guessed from Poisson's ratio. In our test on 51 measured crystals, with r²SCAN's elastic constants, Slack's was typically off by a factor of 2.6, either way. The ground state's own program gives the stresses. Our own scripts fit the elastic constants to them, and apply the published formulas.", "caveats": ["The ground state's runs didn't search the filling of the open d or f shell, so a state of lower energy, perhaps with a gap, may have been missed."]}, "structure": {"origin_choice": 2, "cell": {"a": 10.155}, "sites": [["Cs", "8a", 0.125, 0.125, 0.125], ["Os", "16d", 0.5, 0.5, 0.5], ["O", "48f", 0.4355, 0.125, 0.125]], "relaxed_in": "r²SCAN", "starting_structure": "a calculated one from the Materials Project"}, "values": {"longitudinal_sound_speed_of_a_polycrystal_in_km/s": 5.81, "shear_sound_speed_of_a_polycrystal_in_km/s": 3.38, "Debye_mean_of_the_sound_speeds_in_km/s": 3.75, "highest_sound_speed_in_any_direction_in_km/s": 5.92, "lowest_sound_speed_in_any_direction_in_km/s": 3.18, "acoustic_impedance_of_a_polycrystal_in_MRayl": 44.9, "Debye_temperature_from_the_elastic_constants_in_K": 457, "least_lattice_thermal_conductivity_at_300_K_by_Cahill's_model_in_W/(m_K)": 1.02, "lattice_thermal_conductivity_at_300_K_by_Slack's_formula_in_W/(m_K)": null}, "notes_on_the_results": {"notes": ["Sound, from the elastic constants by the DFT code's r²SCAN: in a polycrystal 5.81 km/s lengthwise and 3.38 in shear, from a bulk modulus of 144 GPa, a shear modulus of 88.3 GPa and a density of 7.73 g/cm³. Its acoustic impedance is 44.9 MRayl.", "The three waves' speeds in km/s are 5.66, 3.52 and 3.52 along a. Over all directions they range from 3.18 to 5.92.", "Debye temperature: 457 K, from a mean speed of 3.75 km/s, which is over the single crystal's directions and weights the slowest waves most.", "Cahill's model gives 1.02 W/(m K) at 300 K for the conductivity that its lattice would have as a glass, which is roughly the least that it could have.", "In r²SCAN it is a metal, whose electrons carry and scatter heat, so Slack's estimate is left out."]}, "run_times": {"this_calculation": ["r²SCAN relaxation in a fixed cell for the elastic constants, 5 runs (36 atoms, 567 k-points, spin-polarised): from 6.0 min (3 steps) to 1.8 h (11 steps) on 16 vCPUs (AMD EPYC), summing to 3.1 h."]}}